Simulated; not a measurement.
{"formula": "SrNdCuS3", "space_group": "Pnma", "property": "refractive index and optical absorption", "method": {"name": "r²SCAN by independent particles, moved to HSE06's gap, without excitons, local fields, phonons or spin–orbit coupling", "program": "our DFT code"}, "notes": ["The 4f electrons of Nd are held in the core, so every transition from or to them is missing, and the real crystal can absorb light below these onsets.", "The onsets share the error of HSE06's gap. In our tests on 80 compounds of Cu or Ag, HSE06 missed the measured gap by 0.35 eV on average, and was usually too narrow.", "The remaining notes are on the crystal's structure and ground state.", "Nd is calculated as trivalent, with its 4f electrons held in the core, so their moment and levels are left out. Its PAW file is pslibrary's, regenerated with an added f projector that was set by agreement with VASP.", "r²SCAN puts Cu's and Ag's filled d levels too high, so such a compound's gap is typically 0.6 to 1.1 eV too narrow, and can close."], "caution": "The crystal's structure or ground state is in some doubt; see the notes after the results.", "values": {"refractive_index_at_long_wavelengths": 2.43, "electronic_permittivity": 5.92, "refractive_index_at_589_nm": 2.6, "refractive_index_at_589_nm_by_polarisation": {"along a": 2.63, "along b": 2.62, "along c": 2.54}, "birefringence_at_long_wavelengths": 0.094, "birefringence_at_589_nm": 0.095, "abbe_number": null, "onset_of_direct_absorption_at_1_per_μm_eV": 2.63, "onset_above_band_gap_eV": 0.51, "onset_of_direct_absorption_at_10_per_μm_eV": 3.77, "direct_absorption_at_589_nm_per_μm": 0, "efficiency_of_an_ideal_solar_cell_0.5_μm_thick_by_direct_absorption_percent": 8.8}, "structure": {"cell": {"a": 10.662, "b": 4.006, "c": 12.937}, "sites": [["Sr", "4c", 0.2089, 0.25, 0.0036], ["Nd", "4c", 0.4819, 0.25, 0.769], ["Cu", "4c", 0.2695, 0.25, 0.2772], ["S", "4c", 0.1098, 0.25, 0.3996], ["S", "4c", 0.2399, 0.25, 0.6745], ["S", "4c", 0.4502, 0.25, 0.379]], "relaxed_in": "r²SCAN", "starting_structure": "a calculated one from the Materials Project"}, "ground_state": {"method": "r²SCAN", "program": "our DFT code", "energy_above_hull_meV_per_atom": 0, "magnetic_order_without_4f_moments": "none"}, "notes_on_the_results": {"notes": ["Every transition is moved up by 0.70 eV, which makes the least direct gap 2.11 eV, as in HSE06. That is also its band gap.", "The transition across r²SCAN's least direct gap, at Γ, is forbidden or nearly so: its Kane energy 2|p|²/m is under 0.01 eV. The first transition at that point whose mean Kane energy is 1 eV or more lies 1.59 eV higher.", "Direct absorption that is under 1 per μm, but can still matter in a thick piece, begins at the least direct gap of 2.11 eV.", "Some polarisation reaches 1 per μm at 2.59 eV, and at 2.85 eV all of them do, a spread of 0.26 eV. By axis, it is first reached at 2.85 eV along a, 2.78 eV along b and 2.59 eV along c.", "Up to 9 eV, the mean ε₂, smoothed, has peaks of 10 at 4.4 eV, 7.8 at 6.7 eV and 7.7 at 7.7 eV.", "The mean index rises by 0.1780 from 656 to 486 nm, for an Abbe number of 9.0, which doesn't count, since the crystal absorbs at or near those wavelengths.", "Sunlight (AM1.5G) offers 12.2 mA/cm² above the band gap of 2.11 eV, of which a film 500 nm thick on a mirror, with no reflection at its front, absorbs 5.3. With only the radiative loss of a perfect absorber with that gap, a film's efficiency would be 8.8%.", "The remaining notes are on the crystal's structure and ground state.", "Learned potentials relaxed some other structures of this formula and put them higher, and DFT didn't calculate them, so one may still be lower."], "on_the_method": {"known_error": "We have no test with 4f electrons held in the core, and in our tests on 54 other crystals with direct gaps over 1.2 eV, it missed the refractive index measured below the gap by 3% on average."}}, "run_times": {"this_property": ["Our DFT code, HSE06 single point (24 atoms, 32 k-points): 3.2 min on 32 vCPUs (AMD EPYC).", "Our DFT code, r²SCAN single point with independent-particle optics, 2 runs (24 atoms, 40 k-points): 55 s (1 k-point for the optics, 75 empty bands) and 20 min (143 empty bands) on 4 vCPUs (AMD EPYC).", "Together these used 3.1 vCPU-hours."]}}